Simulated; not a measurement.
{"formula": "TiFe2Pt", "space_group": "P4/mmm", "property": "magnetocrystalline anisotropy and orbital moments", "method": {"name": "r²SCAN with spin–orbit coupling, in the projected form, by second variation, summed by tetrahedra, without the spins' canting", "program": "dft", "known_error": "On 20 ferromagnetic metals in our tests, given their measured structures and orders, it had the measured easy direction for 16 and the anisotropy constant within a factor of two for 10, but another order can reverse its sign. r²SCAN has no unique form for spins that can tilt. On 60 random magnets with small cells, in the DFT code but with smearing, older PAW data and coarser k-meshes, the spin–orbit part in its multicollinear form, which we trust less, differed from the projected form's by a median of 21%, and had the other sign for 6."}, "notes": ["With so heavy an element, second variation can be a third off a self-consistent result.", "The anisotropy is for 0 K, and includes the dipolar energy. We haven't tested the orbital moments against measurements.", "The remaining notes are on the crystal's structure and ground state.", "r²SCAN puts the magnetic metals Cr, Fe and Co too low in energy beside many of their compounds, so one that has been made can seem unstable, most of all where that element is among its competing phases.", "r²SCAN can give a metal moments that are too large, or that the real one lacks, and can choose the wrong order."], "structure": {"cell": {"a": 3.794, "c": 3.767}, "sites": [["Ti", "1a", 0, 0, 0], ["Fe", "2e", 0, 0.5, 0.5], ["Pt", "1c", 0.5, 0.5, 0]], "relaxed_in": "r²SCAN", "starting_structure": "a calculated one from the Alexandria database"}, "values": {"anisotropy_constant_MJ_per_m3": -2.64, "anisotropy_energy_meV_per_magnetic_atom": -0.45, "easy_plane_at_right_angles_to": "c", "direction_is_clear_of_the_k_point_error": true, "field_that_turns_it_out_of_the_plane_T": 8.0, "spin_magnetisation_T": 0.83, "orbital_moments_μB": {"spins along c": {"Ti": -0.036, "Fe": 0.061, "Pt": 0.042}, "spins along a": {"Ti": -0.023, "Fe": 0.07, "Pt": 0.041}}}, "ground_state": {"method": "r²SCAN", "program": "dft", "energy_above_hull_meV_per_atom": 80, "magnetic_order": "ferrimagnetic"}, "notes_on_the_results": {"notes": ["Spin–orbit coupling is added to the collinear state by second variation. In r²SCAN the spin moments within atomic spheres are Ti −0.91, Fe 2.60, Pt 0.09 μB. The magnetic atoms are taken to be those of Fe.", "The spins lie in the plane at right angles to c. Along c they cost 0.45 meV per magnetic atom more, so K = −2.64 MJ/m³, to within about 0.15 from the k-points and how they are summed.", "In meV per magnetic atom, the energy along a less that along c is made of −0.397 from spin–orbit coupling in second variation with smearing, +0.005 from removing the smearing and −0.054 from the dipolar fields between the atoms (without a sample's shape). Half the change in each element's spin–orbit energy is Ti +0.075, Fe −0.185, Pt −0.403. That splits what two elements cause together equally between them, and would add up to the first part if second order were exact.", "Orbital moments are means over a site's atoms, projected on orthogonalised (Löwdin) atomic orbitals, in second variation, and positive where parallel to the atom's spin.", "As a magnet it has no easy axis, and so no magnetic hardness.", "The dipolar part is summed over the spin density of the run without spin–orbit coupling. It leaves out each atom's field on itself, taking an atom to be all the points that lie nearest to it.", "In its projected form, r²SCAN sees the spin density only along the direction that is being tested, so a tilt of the spins away from that direction has no exchange field. Symmetry lets the spins cant when they lie along some of these directions. The projected form leaves out the energy of that canting, which can exceed the whole anisotropy, and reverse its sign.", "The finest k-mesh has 18,522 points. The directions' energies are summed on it by tetrahedra, which have no smearing but converge more slowly with the k-mesh. The density, the spin and orbital moments and the elements' shares have a Gaussian smearing of 0.1 eV. The PAW data and the cutoff, of 627 eV, are the defaults of the DFT code."]}, "run_times": {"this_property": ["r²SCAN single point (4 atoms, 686 k-points, spin-polarised): 9 s on 4 vCPUs (Intel Xeon).", "NumPy and SciPy, dipolar sum over the spin density: 1 s on 4 vCPUs (Intel Xeon).", "r²SCAN single point with force-theorem magnetic anisotropy, continued from the converged state, 2 runs (4 atoms, 686 k-points, spin-polarised): 76 s (5,488-point k-mesh for the non-self-consistent bands) and 2.7 min (18,522-point k-mesh for the non-self-consistent bands) on 4 vCPUs (Intel Xeon).", "Together these used 17 vCPU-minutes."]}}